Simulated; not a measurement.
{"formula": "KLi3PbO4", "space_group": "P-1", "property": "band gap under pressure", "method": {"name": "r²SCAN, from cells of slightly less and more volume with the shape and atoms relaxed, at 0 K", "program": "dft", "known_error": "In our tests of r²SCAN on nine mostly stiff crystals without moments, the gap's dE/d ln V was on average 1.0 eV from the measured one and its dE/dP 7 meV per GPa, though a soft crystal's error per GPa can be many times that."}, "notes": ["The slopes leave out spin–orbit coupling, which can change them.", "The remaining notes are on the crystal's structure and ground state.", "The gap in r²SCAN is typically 20 to 30% too narrow, by our tests."], "values": {"gap_slope_with_pressure_meV_per_GPa": 30.8, "gap_slope_with_log_volume_eV": -2.03, "least_direct_gap_slope_with_log_volume_eV": -2.13, "hydrostatic_bulk_modulus_GPa": 66.0}, "structure": {"cell": {"a": 5.934, "b": 5.919, "c": 6.942, "alpha": 71.9, "beta": 73.08, "gamma": 88.25}, "sites": [["K", "2i", 0.011, 0.4888, 0.25], ["Li", "2i", 0.1279, 0.0514, 0.0927], ["Li", "2i", 0.1644, 0.0661, 0.5531], ["Li", "2i", 0.4607, 0.6834, 0.8452], ["Pb", "2i", 0.4936, 0.2435, 0.7037], ["O", "2i", 0.1719, 0.8807, 0.3657], ["O", "2i", 0.2328, 0.9397, 0.8327], ["O", "2i", 0.3281, 0.3446, 0.9702], ["O", "2i", 0.3615, 0.3622, 0.4353]], "relaxed_in": "r²SCAN", "starting_structure": "a measured one from the Crystallography Open Database"}, "ground_state": {"method": "r²SCAN", "program": "dft", "energy_above_hull_meV_per_atom": 0, "band_gap_eV": 2.09, "band_gap_with_spin_orbit_eV": 2.11, "magnetic_order": "none"}, "notes_on_the_results": {"notes": ["With 2% less and more volume (steps of 0.02 in ln V), and the shape and atoms relaxed, the pressure changes by +1.38 and −1.26 GPa, which is a bulk modulus of 66.0 GPa. Each 1% of volume changes a by 0.26%, b by 0.37% and c by 0.37%, and the angles too.", "The r²SCAN gap changes by +41 meV when squeezed and by −40 meV when stretched, so dE/d ln V is −2.03 eV and dE/dP is 30.8 meV per GPa.", "The least direct gap changes by +43 meV when squeezed and by −42 meV when stretched, so its dE/d ln V is −2.13 eV and its dE/dP is 32.3 meV per GPa."]}, "run_times": {"this_property": ["r²SCAN relaxation in a fixed cell, 9 runs (18 atoms, 200 k-points): from 14 s (1 step) to 34 s (5 steps) on 16 vCPUs (AMD EPYC), summing to 3.8 min.", "r²SCAN single point with band energies, 3 runs (18 atoms, 48 k-points, bands at 78 k-points): 7 to 9 s each on 16 vCPUs (AMD EPYC), summing to 24 s.", "Together these used 67 vCPU-minutes."]}}